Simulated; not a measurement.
{"formula": "Ba2InGaO5", "space_group": "Imma", "property": "Seebeck coefficient against doping and temperature", "of": {"carriers": "electrons"}, "method": {"name": "Boltzmann equation at a constant relaxation time, on r²SCAN's bands with spin–orbit coupling", "program": "The DFT code and BoltzTraP2 26.3.1"}, "notes": ["BoltzTraP2 interpolated the bands from 143 k-points that symmetry leaves distinct, and misses further points near the edges by about 1 meV.", "Each mass is that of one parabolic band with as many electrons and the same conductivity or Seebeck coefficient.", "The values without an axis are for grains of all orientations side by side.", "While one sign of carrier conducts, the coefficient depends on how the relaxation time changes with energy, and not on its length. The second set of values has scattering in proportion to the density of states, which in doped crystals missed measurements by more, nearly always falling short, and sometimes had the wrong sign.", "The highest power factor is sought among the dopings of 10¹⁷ to 10²¹ per cm³ that give the coefficient the carriers' own sign, and leave the Fermi level within 0.5 eV of the gap.", "Doping only moves the Fermi level in the static crystal's bands, which is crude at 10²¹ per cm³. Phonon drag and polarons are left out, and whether the crystal can be so doped or so heated isn't calculated.", "The remaining notes are on the crystal's structure and ground state.", "The gap of an oxide of Zn, Cd, In or tetravalent Sn in r²SCAN is often half the real one."], "caution": "Some of these results are doubtful; see the notes after them.", "structure": {"cell": {"a": 5.939, "b": 15.535, "c": 6.136}, "sites": [["Ba", "8h", 0, 0.1191, 0.5057], ["In", "4a", 0, 0, 0], ["Ga", "4e", 0, 0.25, 0.0651], ["O", "4c", 0.25, 0.25, 0.25], ["O", "8g", 0.25, 0.0113, 0.25], ["O", "8h", 0, 0.1459, 0.9296]], "relaxed_in": "r²SCAN", "starting_structure": "a calculated one from the Materials Project"}, "values": {"net_doping_per_cm3": [1e+18, 1e+19, 1e+20, 1e+21], "seebeck_coefficient_microvolt_per_K": {"300 K": [-334, -152, -41, null], "600 K": [-423, -231, -80, null], "900 K": [-477, -282, -114, null]}, "seebeck_coefficient_with_scattering_by_density_of_states_microvolt_per_K": {"300 K": [-284, -114, -23, null], "600 K": [-374, -186, -49, null], "900 K": [-426, -233, -74, null]}, "seebeck_coefficient_by_axis_microvolt_per_K": {"a": {"300 K": [-333, -152, -41, null], "600 K": [-423, -231, -80, null], "900 K": [-477, -282, -113, null]}, "b": {"300 K": [-334, -152, -41, null], "600 K": [-423, -231, -80, null], "900 K": [-477, -282, -114, null]}, "c": {"300 K": [-334, -152, -41, null], "600 K": [-424, -232, -80, null], "900 K": [-477, -283, -114, null]}}, "conductivity_over_relaxation_time_1e18_per_ohm_m_s": {"300 K": [0.096, 0.95, 8.7, null], "600 K": [0.093, 0.92, 8.6, null], "900 K": [0.09, 0.9, 8.4, null]}, "conductivity_over_relaxation_time_by_axis_1e18_per_ohm_m_s": {"a": {"300 K": [0.093, 0.92, 8.4, null], "600 K": [0.09, 0.89, 8.3, null], "900 K": [0.087, 0.87, 8.1, null]}, "b": {"300 K": [0.1, 1.0, 9.1, null], "600 K": [0.098, 0.97, 9.0, null], "900 K": [0.095, 0.94, 8.8, null]}, "c": {"300 K": [0.094, 0.93, 8.5, null], "600 K": [0.091, 0.91, 8.4, null], "900 K": [0.089, 0.88, 8.3, null]}}, "fermi_level_above_the_conduction_band_bottom_eV": {"300 K": [-0.03, 0.05, 0.26, null], "600 K": [-0.12, 0.01, 0.25, null], "900 K": [-0.24, -0.05, 0.23, null]}, "conductivity_mass_in_electron_masses": {"300 K": [0.29, 0.3, 0.32, null], "600 K": [0.3, 0.31, 0.33, null], "900 K": [0.31, 0.31, 0.33, null]}, "seebeck_mass_in_electron_masses": {"300 K": [0.29, 0.29, 0.3, null], "600 K": [0.29, 0.29, 0.3, null], "900 K": [0.29, 0.29, 0.3, null]}, "highest_power_factor_over_relaxation_time_1e10_W_per_m_K2_s": {"300 K": 2.2, "600 K": 6.1, "900 K": 11}, "doping_at_that_power_factor_per_cm3": {"300 K": 1e+19, "600 K": 4e+19, "900 K": 7e+19}, "seebeck_coefficient_at_that_power_factor_microvolt_per_K": {"300 K": -134, "600 K": -133, "900 K": -132}, "gap_of_these_bands_eV": 2.11}, "ground_state": {"method": "r²SCAN", "program": "dft", "energy_above_hull_meV_per_atom": 0, "magnetic_order": "none"}, "notes_on_the_results": {"notes": ["The bands have a gap of 2.11 eV, against a gap of 2.11 eV without spin–orbit coupling.", "Within 0.3 eV of their bottom, the conduction bands have minima at Γ (one valley).", "A null Seebeck coefficient at one doping is where the Fermi level would lie over 0.5 eV beyond the gap, which wasn't calculated.", "The remaining notes are on the crystal's structure and ground state.", "The crystal's relaxation began in space group Ima2 with 18 atoms in the primitive cell, and ended within 0.03 Å of the higher symmetry of space group Imma."], "on_the_method": {"known_error": "In our only tests with gaps over 1 eV in r²SCAN, on three oxides and TiCoSb, whose gaps reach 2.2 eV, it fell short of all 14 measured coefficients, typically by a third."}}, "run_times": {"this_property": ["r²SCAN+SOC single point with band energies, 3 runs (18 atoms, 32 k-points): from 44 s (bands at 31 k-points) to 76 s (bands at 72 k-points) on 16 vCPUs (AMD EPYC), summing to 3.1 min.", "BoltzTraP2, band interpolation and Boltzmann transport (18 atoms, 10 bands, 143 irreducible k-points): 4 s on 4 vCPUs (AMD EPYC).", "BoltzTraP2, band interpolation and search for valleys (18 atoms, 10 bands, 143 irreducible k-points): 3 s on 4 vCPUs (AMD EPYC).", "Together these used 50 vCPU-minutes."]}}